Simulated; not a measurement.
{"formula": "C4H6N11NaO2", "space_group": "C2/c", "property": "Seebeck coefficient against doping and temperature", "of": {"carriers": "holes"}, "method": {"name": "Boltzmann equation at a constant relaxation time, on r²SCAN's bands with spin–orbit coupling and without rVV10", "program": "The DFT code and BoltzTraP2 26.3.1", "known_error": "In our only tests with gaps over 1 eV in r²SCAN, on three oxides and TiCoSb, whose gaps reach 2.2 eV, it fell short of all 14 measured coefficients, typically by a third."}, "notes": ["BoltzTraP2 interpolated the bands from 133 k-points that symmetry leaves distinct, and misses further points near the edges by about 1 meV.", "Each mass is that of one parabolic band with as many holes and the same conductivity or Seebeck coefficient.", "The values without an axis are for grains of all orientations side by side. In so low a symmetry the axes are the conductivity's principal ones, which are found anew at each doping and temperature.", "While one sign of carrier conducts, the coefficient depends on how the relaxation time changes with energy, and not on its length. The second set of values has scattering in proportion to the density of states, which in doped crystals missed measurements by more, nearly always falling short, and sometimes had the wrong sign.", "The highest power factor is sought among the dopings of 10¹⁷ to 10²¹ per cm³ that give the coefficient the carriers' own sign, and leave the Fermi level within 0.5 eV of the gap.", "Doping only moves the Fermi level in the static crystal's bands, which is crude at 10²¹ per cm³. Phonon drag and polarons are left out, and whether the crystal can be so doped or so heated isn't calculated.", "The remaining notes are on the crystal's structure and ground state.", "The gap in r²SCAN+rVV10 is typically 20 to 30% too narrow, by our tests."], "structure": {"cell": {"a": 16.09, "b": 9.096, "c": 6.927, "beta": 106.01}, "sites": [["Na", "4e", 0, 0.0707, 0.25], ["C", "8f", 0.0578, 0.4394, 0.3556], ["C", "8f", 0.1983, 0.4683, 0.6122], ["O", "8f", 0.0748, 0.1132, 0.9842], ["N", "4e", 0, 0.3441, 0.25], ["N", "8f", 0.039, 0.419, 0.8219], ["N", "8f", 0.132, 0.3906, 0.4981], ["N", "8f", 0.1421, 0.2483, 0.5548], ["N", "8f", 0.2125, 0.2429, 0.6984], ["N", "8f", 0.2492, 0.3775, 0.739], ["H", "8f", 0.0666, 0.2147, 0.9364], ["H", "8f", 0.1354, 0.1073, 0.0611], ["H", "8f", 0.208, 0.4152, 0.1028]], "relaxed_in": "r²SCAN+rVV10", "starting_structure": "a measured one from the Crystallography Open Database"}, "values": {"net_doping_per_cm3": [1e+18, 1e+19, 1e+20, 1e+21], "seebeck_coefficient_microvolt_per_K": {"300 K": [630, 432, 239, 73], "600 K": [701, 503, 306, 112], "900 K": [728, 530, 331, 129]}, "seebeck_coefficient_with_scattering_by_density_of_states_microvolt_per_K": {"300 K": [571, 374, 187, 77], "600 K": [684, 486, 293, 131], "900 K": [734, 536, 340, 152]}, "seebeck_coefficient_by_axis_microvolt_per_K": {"best conducting": {"300 K": [658, 460, 267, 97], "600 K": [730, 531, 333, 134], "900 K": [751, 552, 353, 146]}, "second": {"300 K": [605, 407, 212, 27], "600 K": [658, 460, 261, 55], "900 K": [681, 482, 283, 73]}, "third": {"300 K": [606, 408, 213, 28], "600 K": [660, 461, 262, 57], "900 K": [683, 485, 285, 77]}}, "conductivity_over_relaxation_time_1e18_per_ohm_m_s": {"300 K": [0.0086, 0.086, 0.83, 6.3], "600 K": [0.0068, 0.068, 0.66, 5.6], "900 K": [0.0058, 0.058, 0.58, 5.1]}, "conductivity_over_relaxation_time_by_axis_1e18_per_ohm_m_s": {"best conducting": {"300 K": [0.012, 0.12, 1.2, 12], "600 K": [0.012, 0.12, 1.2, 12], "900 K": [0.012, 0.12, 1.2, 12]}, "second": {"300 K": [0.01, 0.1, 0.94, 4.9], "600 K": [0.006, 0.06, 0.57, 3.5], "900 K": [0.0042, 0.042, 0.4, 2.7]}, "third": {"300 K": [0.0034, 0.034, 0.32, 1.7], "600 K": [0.002, 0.02, 0.19, 1.2], "900 K": [0.0014, 0.014, 0.14, 0.93]}}, "fermi_level_below_the_valence_band_top_eV": {"300 K": [-0.13, -0.07, 0.0, 0.1], "600 K": [-0.31, -0.19, -0.07, 0.09], "900 K": [-0.51, -0.33, -0.15, 0.07]}, "conductivity_mass_in_electron_masses": {"300 K": [3.3, 3.3, 3.4, 4.5], "600 K": [4.2, 4.2, 4.2, 5.0], "900 K": [4.8, 4.8, 4.9, 5.6]}, "seebeck_mass_in_electron_masses": {"300 K": [2.9, 2.9, 2.9, 2.5], "600 K": [2.5, 2.5, 2.5, 2.1], "900 K": [2.1, 2.1, 2.0, 1.7]}, "highest_power_factor_over_relaxation_time_1e10_W_per_m_K2_s": {"300 K": 5.6, "600 K": 8.9, "900 K": 10}, "doping_at_that_power_factor_per_cm3": {"300 K": 3e+20, "600 K": 4e+20, "900 K": 5e+20}, "seebeck_coefficient_at_that_power_factor_microvolt_per_K": {"300 K": 162, "600 K": 182, "900 K": 191}, "gap_of_these_bands_eV": 3.28}, "ground_state": {"method": "r²SCAN+rVV10", "program": "dft", "energy_above_hull_meV_per_atom": 284, "magnetic_order": "none"}, "notes_on_the_results": {"notes": ["The bands have a gap of 3.28 eV, against a gap of 3.28 eV without spin–orbit coupling.", "Within 0.3 eV of their top, the valence bands have maxima at the zone-boundary point k = (1, 0, 0) (one valley). Here k is in the reciprocal axes of the conventional cell. Valleys with a barrier of under 15 meV between them count as one.", "The remaining notes are on the crystal's structure and ground state.", "Its volume ends 5% smaller than in the measured structure from which it began. The calculation leaves out thermal and zero-point expansion."]}, "run_times": {"this_property": ["r²SCAN single point, 2 runs (48 atoms): 9 s (24 k-points) and 16 s (80 k-points) on 16 vCPUs (AMD EPYC).", "r²SCAN single point with band energies, 3 runs (48 atoms, 24 k-points): from 11 s (bands at 26 k-points) to 20 s (bands at 64 k-points) on 16 vCPUs (AMD EPYC), summing to 42 s.", "r²SCAN+SOC single point with band energies, 3 runs (48 atoms, 24 k-points): from 11 s (bands at 5 k-points) to 3.1 min (bands at 133 k-points) on 16 vCPUs, summing to 4.1 min.", "BoltzTraP2, band interpolation and Boltzmann transport (48 atoms, 7 bands, 133 irreducible k-points): 5 s on 4 vCPUs (AMD EPYC).", "BoltzTraP2, band interpolation and search for valleys (48 atoms, 7 bands, 133 irreducible k-points): 3 s on 4 vCPUs (AMD EPYC).", "Together these used 84 vCPU-minutes."]}}